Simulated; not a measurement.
{"material": "Zr3Cu4Si6", "space_group": "I4/mmm (139)", "method": "Plane-wave PAW DFT in our DFT code, on a perfect, fully ordered crystal, which may really be disordered, or stable only at another pressure or temperature. The main method, r²SCAN, relaxed it at 0 K within its space group, and searched its primitive cell for a lower electronic or magnetic state. Its Fermi surface is in r²SCAN, PBEsol, LAK (the meta-GGA of Lebeda, Aschebrock and Kümmel), HSE06 and r²SCAN with spin–orbit coupling, all from that structure and any moments, with no further search. Spin–orbit coupling is left out unless it's named. The interpolated bands were cut into sheets at a row of energies, for a thermal mean at 295 K, and Chambers's formula was summed over the electrons' semiclassical orbits on them, without magnetic breakdown. Except in any section on phonons, the scattering isn't calculated. Every state is assumed to have either the same mean free path λ or the same relaxation time, whose size then cancels from the weak-field Hall coefficient. In r²SCAN, PBEsol, LAK, HSE06 and r²SCAN with spin–orbit coupling the sheets are the program's coarser ones, since the run with the usual ones failed. The Hall tensors for assumed scattering in r²SCAN, PBEsol, LAK, HSE06 and r²SCAN with spin–orbit coupling, at 295 K, and any bands' parts of them, come instead from further runs, in which our own code summed the weak-field limit of Chambers's formula over the sheets' triangles, with no orbits. Those sheets were cut at the usual accuracy.", "definitions": "The Hall tensor R is that of E = (R B) × J, and is negative for electrons. Its mean is a third of its trace. The Hall density is 1/|eR|, from that mean, and counts the carriers only for a single round pocket. ρλ is the resistivity times an equal path, and its mean is that of the mean conductivity. The Hall mobility is the size of the mean R over the mean resistivity, so in an anisotropic metal it mixes directions. It's left out where the anisotropy is extreme, or puts it above the mobility for every choice of axes. The ballistic conductance is per area of the named plane. x lies along a, y in the plane of a and b, and z at right angles to both.", "tests": "Our tests, as shares of a Hall tensor's largest component (or of 0.5e-10 m³/C, if that is more), for assumed scattering: in the main method, finer meshes and sheets moved about 4,000 metals' tensors at 0 K by a median 0.3%, about one in 100 by over 10%, and the worst by 56%. Our own sum over the triangles stands in for the orbits where the usual sheets failed, where ρλ differs over tenfold between directions, or where the tensors at 0 and 295 K lie very far apart. In PBEsol, VASP with BoltzTraP2 repeated 131 cells of up to 8 atoms within a median 2.5% for equal paths and 5% for equal times, though a tenth were over about 20% off, and the worst 73%. The finer settings moved the mean transverse magnetoresistance at 100 T nm by a median 0.3% of itself and up to 20%, where it's over 0.001%. HSE06's k-mesh is twice as coarse as the others', and neither it nor the phonons' meshes were tested.", "lab_check": "Our Hall coefficients missed their lab check, which was fixed beforehand for equal paths. In 15 nonmagnetic compounds at room temperature, two of them silicides and none an aluminide, the main method's differed from the measured ones by a median 59%, with one sign wrong, and 5 of 14 elements' signs were wrong too. For equal times the compounds' differed by 57%, with no sign wrong. With the phonons' own scattering they differed by 39%, with no sign wrong, in the 14 that gave a value. Most of the measurements are of films or were read off figures, and three doubtful ones were left out. Other studies of three of our worst misses, which we looked for only afterwards, differ from those used by up to tenfold and lie nearer to ours, so these figures may overstate our errors up to twofold.", "doubts": ["Some of these results are doubtful; see the notes after them."], "with_the_phonons'_scattering": "Its phonons weren't calculated, so its stability is unchecked too.", "Hall_coefficient_at_295_K_for_assumed_scattering_1e-10_m3_C": {"r²SCAN": {"equal_mean_free_paths": {"field along a": 4.36, "field along c": 1.7, "mean": 3.47}, "equal_relaxation_times": {"field along a": 6.04, "field along c": 1.94, "mean": 4.67}}, "PBEsol": {"equal_mean_free_paths": {"field along a": 2.17, "field along c": 1.85, "mean": 2.06}, "equal_relaxation_times": {"field along a": 2.75, "field along c": 1.81, "mean": 2.44}}, "LAK": {"equal_mean_free_paths": {"field along a": 5.46, "field along c": 1.47, "mean": 4.13}, "equal_relaxation_times": {"field along a": 7.6, "field along c": 1.94, "mean": 5.71}}, "HSE06": {"equal_mean_free_paths": {"field along a": 6.75, "field along c": 1.56, "mean": 5.02}, "equal_relaxation_times": {"field along a": 8.92, "field along c": 2.39, "mean": 6.75}}, "r²SCAN with spin–orbit coupling": {"equal_mean_free_paths": {"field along a": 4.27, "field along c": 1.47, "mean": 3.34}, "equal_relaxation_times": {"field along a": 4.84, "field along c": 1.85, "mean": 3.84}}}, "its_mean_for_equal_paths": {"sign": "All 5 methods with a value have it positive, though they share that assumption.", "range_across_methods_1e-10_m3_C": 2.96, "as_percent_of_their_mean_size": 82.0}, "from_that_mean": {"r²SCAN": {"sign": "as of holes", "Hall_density_1e22_per_cm3": 1.8, "Hall_density_per_atom": 0.269, "Hall_mobility_for_each_nm_of_path_cm2_V_s": 1.44}, "PBEsol": {"sign": "as of holes", "Hall_density_1e22_per_cm3": 3.03, "Hall_density_per_atom": 0.452, "Hall_mobility_for_each_nm_of_path_cm2_V_s": 0.857}, "LAK": {"sign": "as of holes", "Hall_density_1e22_per_cm3": 1.51, "Hall_density_per_atom": 0.226, "Hall_mobility_for_each_nm_of_path_cm2_V_s": 1.7}, "HSE06": {"sign": "as of holes", "Hall_density_1e22_per_cm3": 1.24, "Hall_density_per_atom": 0.186, "Hall_mobility_for_each_nm_of_path_cm2_V_s": 2.05}, "r²SCAN with spin–orbit coupling": {"sign": "as of holes", "Hall_density_1e22_per_cm3": 1.87, "Hall_density_per_atom": 0.28, "Hall_mobility_for_each_nm_of_path_cm2_V_s": 1.38}}, "by_band_in_r²SCAN_for_equal_paths": {"about": "The bands near the Fermi level, upwards in energy, but for those with next to no part. Two that a screw axis sticks together on a face of the zone count as one.", "bands": [{"percent_of_the_conductivity": 0.1, "part_of_the_mean_Hall_coefficient_1e-10_m3_C": 0.115}, {"percent_of_the_conductivity": 13.1, "part_of_the_mean_Hall_coefficient_1e-10_m3_C": 5.9}, {"percent_of_the_conductivity": 48.2, "part_of_the_mean_Hall_coefficient_1e-10_m3_C": -0.692}, {"percent_of_the_conductivity": 38.6, "part_of_the_mean_Hall_coefficient_1e-10_m3_C": -1.85}]}, "magnetoresistance": {"about": "The rise of the resistivity in a field, in % and to no finer than 0.001, for equal paths. It depends only on the field times the path. A mean is over fields and currents along x, y and z. These values have no lab check.", "transverse_mean": {"r²SCAN": {"100 T nm": 3.5, "1000 T nm": 82.0}, "PBEsol": {"100 T nm": 3.3, "1000 T nm": 79.0}, "LAK": {"100 T nm": 3.6, "1000 T nm": 83.0}, "HSE06": {"100 T nm": 3.7, "1000 T nm": 84.0}, "r²SCAN with spin–orbit coupling": {"100 T nm": 3.3, "1000 T nm": 81.0}}, "longitudinal_mean": {"r²SCAN": {"100 T nm": 1.6, "1000 T nm": 22.0}, "PBEsol": {"100 T nm": 1.5, "1000 T nm": 21.0}, "LAK": {"100 T nm": 1.7, "1000 T nm": 22.0}, "HSE06": {"100 T nm": 1.7, "1000 T nm": 23.0}, "r²SCAN with spin–orbit coupling": {"100 T nm": 1.5, "1000 T nm": 22.0}}, "in_r²SCAN_at_100_T_nm": {"field along x": {"current along x": 1.3, "current along y": 1.9, "current along z": 6.0}, "field along y": {"current along x": 1.9, "current along y": 1.3, "current along z": 6.0}, "field along z": {"current along x": 2.4, "current along y": 2.4, "current along z": 2.2}}}, "Fermi_surface": {"r²SCAN": {"rho_lambda_1e-16_ohm_m2": {"along a": 19.0, "along c": 52.2, "mean": 24.1}, "mean_speed_1e5_m_s": 6.17, "ballistic_conductance_1e15_S_m2": {"(001)": 0.169, "(100)": 0.365, "(110)": 0.34, "(101)": 0.364, "(111)": 0.339}}, "PBEsol": {"rho_lambda_1e-16_ohm_m2": {"along a": 18.9, "along c": 52.3, "mean": 24.1}, "mean_speed_1e5_m_s": 5.9, "ballistic_conductance_1e15_S_m2": {"(001)": 0.171, "(100)": 0.367, "(110)": 0.34, "(101)": 0.365, "(111)": 0.34}}, "LAK": {"rho_lambda_1e-16_ohm_m2": {"along a": 19.1, "along c": 52.8, "mean": 24.2}, "mean_speed_1e5_m_s": 6.28, "ballistic_conductance_1e15_S_m2": {"(001)": 0.167, "(100)": 0.364, "(110)": 0.338, "(101)": 0.362, "(111)": 0.338}}, "HSE06": {"rho_lambda_1e-16_ohm_m2": {"along a": 19.1, "along c": 55.4, "mean": 24.5}, "mean_speed_1e5_m_s": 7.31, "ballistic_conductance_1e15_S_m2": {"(001)": 0.162, "(100)": 0.362, "(110)": 0.337, "(101)": 0.36, "(111)": 0.336}}, "r²SCAN with spin–orbit coupling": {"rho_lambda_1e-16_ohm_m2": {"along a": 19.1, "along c": 52.5, "mean": 24.2}, "mean_speed_1e5_m_s": 6.16, "ballistic_conductance_1e15_S_m2": {"(001)": 0.169, "(100)": 0.364, "(110)": 0.338, "(101)": 0.363, "(111)": 0.338}}}, "at_0_K": {"Hall_coefficient_1e-10_m3_C": {"r²SCAN": {"equal_mean_free_paths": {"field along a": 9.69, "field along c": 1.97, "mean": 7.12}, "equal_relaxation_times": {"field along a": 12.1, "field along c": 1.85, "mean": 8.67}}}, "largest_change_of_a_component_with_finer_meshes_and_sheets_in_r²SCAN": {"equal_mean_free_paths": {"1e-10_m3_C": 0.043, "percent_of_the_largest_component": 0.4}, "equal_relaxation_times": {"1e-10_m3_C": 0.026, "percent_of_the_largest_component": 0.2}}}, "copper_calculated_likewise": {"Hall_coefficient_at_295_K_1e-10_m3_C": {"with_the_phonons'_scattering": {"r²SCAN": -0.399, "PBEsol": -0.389, "RPBE": -0.477}, "equal_mean_free_paths": {"r²SCAN": -0.357, "PBEsol": -0.358, "LAK": -0.35, "HSE06": -0.375}, "equal_relaxation_times": {"r²SCAN": -0.452, "PBEsol": -0.453, "LAK": -0.444, "HSE06": -0.472}}, "transverse_magnetoresistance_at_100_T_nm_percent": {"r²SCAN": 0.027, "PBEsol": 0.027, "LAK": 0.027, "HSE06": 0.028}}, "structure_in_r²SCAN": {"conventional_cell": {"lengths_A": [3.7116, 3.7116, 28.2097], "angles_deg": [90.0, 90.0, 90.0]}, "primitive_vectors_A": [[-1.8558, 1.8558, 14.1048], [1.8558, -1.8558, 14.1048], [1.8558, 1.8558, -14.1048]], "fractional_sites": [["Zr", 0.0, 0.0, 0.0], ["Zr", 0.3256, 0.3256, 0.0], ["Zr", 0.6744, 0.6744, 0.0], ["Cu", 0.5898, 0.0898, 0.5], ["Cu", 0.0898, 0.5898, 0.5], ["Cu", 0.4102, 0.9102, 0.5], ["Cu", 0.9102, 0.4102, 0.5], ["Si", 0.75, 0.25, 0.5], ["Si", 0.25, 0.75, 0.5], ["Si", 0.1445, 0.1445, 0.0], ["Si", 0.8555, 0.8555, 0.0], ["Si", 0.4591, 0.4591, 0.0], ["Si", 0.5409, 0.5409, 0.0]]}, "notes_on_the_results": {"doubts": ["In HSE06 the program warned of a possible lower state, with a gap or unpaired spins, though true metals can get that warning too. None was searched for.", "In r²SCAN its ρλ differs 2.7-fold between directions, so a polycrystal's Hall coefficient can lie far from this mean.", "In PBEsol the Hall tensor's terms change sharply with energy, which our row of energies may not resolve, so at 295 K it may be 10% off or more."]}, "run_times": ["relaxation of the crystal in our DFT code, with no result as it ran out of memory: 1,682 s on 32 vCPUs (Intel Xeon).", "r²SCAN relaxation of the crystal, with a search for lower electronic states, in our DFT code (13 atoms): 139 s on one H100.", "r²SCAN Fermi sheets at 295 K, with their orbits in a magnetic field, in our DFT code, in which at least one calculation stopped for want of memory: 195 s on 16 vCPUs (AMD EPYC).", "r²SCAN Fermi sheets at 295 K, with their orbits in a magnetic field, in our DFT code (13 atoms): 150 s on 16 vCPUs (AMD EPYC 9755).", "r²SCAN Fermi sheets at 0 K, with their orbits in a magnetic field, in our DFT code, 2 runs (13 atoms): 112 to 174 s each on 16 vCPUs (AMD EPYC, Intel Xeon).", "PBEsol Fermi sheets at 295 K, with their orbits in a magnetic field, in our DFT code, in which at least one calculation stopped for want of memory: 157 s on 16 vCPUs (AMD EPYC).", "PBEsol Fermi sheets at 295 K, with their orbits in a magnetic field, in our DFT code (13 atoms): 93 s on 16 vCPUs (AMD EPYC 9755).", "LAK Fermi sheets at 295 K, with their orbits in a magnetic field, in our DFT code, in which at least one calculation stopped for want of memory: 312 s on 16 vCPUs (Intel Xeon).", "LAK Fermi sheets at 295 K, with their orbits in a magnetic field, in our DFT code (13 atoms): 169 s on 16 vCPUs (AMD EPYC 9755).", "HSE06 Fermi sheets at 295 K, with their orbits in a magnetic field, in our DFT code, in which at least one calculation stopped for want of memory: 297 s on 16 vCPUs (AMD EPYC).", "HSE06 Fermi sheets at 295 K, with their orbits in a magnetic field, in our DFT code (13 atoms): 309 s on 16 vCPUs (AMD EPYC 9755).", "r²SCAN with spin–orbit coupling Fermi sheets at 295 K, with their orbits in a magnetic field, in our DFT code, in which at least one calculation stopped for want of memory: 877 s on 16 vCPUs (Intel Xeon).", "r²SCAN with spin–orbit coupling Fermi sheets at 295 K, with their orbits in a magnetic field, in our DFT code (13 atoms): 405 s on 16 vCPUs (Intel Xeon).", "r²SCAN Fermi sheets at 295 K, for the sum over their triangles, in our DFT code (13 atoms): 479 s on 16 vCPUs (AMD EPYC).", "PBEsol Fermi sheets at 295 K, for the sum over their triangles, in our DFT code (13 atoms): 770 s on 16 vCPUs (Intel Xeon).", "LAK Fermi sheets at 295 K, for the sum over their triangles, in our DFT code (13 atoms): 495 s on 16 vCPUs (AMD EPYC).", "HSE06 Fermi sheets at 295 K, for the sum over their triangles, in our DFT code (13 atoms): 1,759 s on 16 vCPUs (AMD EPYC).", "r²SCAN with spin–orbit coupling Fermi sheets at 295 K, for the sum over their triangles, in our DFT code, in which at least one calculation stopped for want of memory: 317 s on 16 vCPUs (Intel Xeon).", "r²SCAN with spin–orbit coupling Fermi sheets at 295 K, for the sum over their triangles, in our DFT code (13 atoms): 1,086 s on 32 vCPUs (AMD EPYC)."]}